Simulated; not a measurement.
{"formula": "Y6SbP2Se3", "space_group": "C2/m", "property": "electric field gradients and quadrupole couplings", "method": {"name": "r²SCAN", "program": "dft", "known_error": "In our tests on 74 crystals, 83 quadrupole couplings of various elements lay typically 10% from the measured ones, and within 25% four times in five, though small ones can be far off."}, "notes": ["The gradients are for atoms at rest. Vzz is the tensor's principal value of largest size. A coupling is the size of eQVzz/h, for the isotope's tabulated quadrupole moment Q (Stone, IAEA, INDC(NDS)-0833, 2021). A site's number counts its element's sites in the structure's order.", "Spin–orbit coupling is left out, which can move the gradients at and beside Sb. In our tests it moved some heavy elements' by next to nothing, and Bi's in Bi₂Se₃ by over half."], "caution": "Some of these results are doubtful; see the notes after them.", "structure": {"cell": {"a": 17.971, "b": 4.092, "c": 8.28, "beta": 103.37}, "sites": [["Y", "4i", 0.1719, 0, 0.1085], ["Y", "4i", 0.1734, 0, 0.5728], ["Y", "4i", 0.4912, 0, 0.7366], ["Sb", "2a", 0, 0, 0], ["P", "4i", 0.3321, 0, 0.663], ["Se", "2c", 0, 0, 0.5], ["Se", "4i", 0.3363, 0, 0.1659]], "relaxed_in": "r²SCAN", "starting_structure": "a calculated one from the Alexandria database"}, "values": {"sites": {"Y1": {"Vzz_1e21_V_per_m2": -1.3, "asymmetry": 0.32}, "Y2": {"Vzz_1e21_V_per_m2": 0.66, "asymmetry": 0.28}, "Y3": {"Vzz_1e21_V_per_m2": 1.4, "asymmetry": 0.42}, "Sb": {"Vzz_1e21_V_per_m2": 1.42, "asymmetry": 0.72, "Vzz_axis": "at 71° to its shortest bond (to Y)", "isotope": "121Sb", "quadrupole_coupling_size_MHz": 18.7, "highest_NQR_line_MHz": 5.18}, "P": {"Vzz_1e21_V_per_m2": 0.51, "asymmetry": 0.82}, "Se1": {"Vzz_1e21_V_per_m2": 2.98, "asymmetry": 0.94}, "Se2": {"Vzz_1e21_V_per_m2": -2.06, "asymmetry": 0.69}}}, "ground_state": {"method": "r²SCAN", "program": "dft", "energy_above_hull_meV_per_atom": 25, "magnetic_order": "none"}, "notes_on_the_results": {"notes": ["At Sb, a coarser mesh of k-points changes the gradient by 8%.", "By Löwdin's projections, Sb's p orbital along the axis of Vzz holds 1.35 electrons, and the two across it 1.33 each on average. These counts move charge from anions to cations, so they compare only between sites with like neighbours, and to about 0.03 electron. In our tests an imbalance of under 0.2 electron followed the gradient poorly.", "At Y1, Y2, Y3, P, Se1 and Se2, a coarser mesh of k-points may change the gradient by up to a quarter, or by 0.04 × 10²¹ V/m² where it is small.", "Where the asymmetry is near 1, Vzz's sign and axis say little."]}, "run_times": {"this_property": ["r²SCAN single point with electric field gradients, 2 runs (12 atoms): 11 s (288 k-points) and 25 s (756 k-points) on 16 vCPUs (AMD EPYC).", "r²SCAN single point (12 atoms, 288 k-points): 25 s on 16 vCPUs (Intel Xeon).", "Together these used 16 vCPU-minutes."]}}